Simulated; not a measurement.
{"formula": "CsLu7Se11", "space_group": "Cmce", "property": "relaxed structure and ground state", "method": {"name": "r²SCAN+rVV10", "program": "dft", "in_general": "The crystal is relaxed with density functional theory in a plane-wave PAW code, using r²SCAN+rVV10, with spin. That is r²SCAN, a meta-GGA functional, with the nonlocal rVV10 term for dispersion forces. DFT starts from a learned potential's guess (PET-MAD or PET-OMat) where that lies near the starting structure, and from the starting structure too where the guess goes far. A few collinear magnetic orders are tried wherever a moment survives, and the relaxation keeps the starting symmetry unless such an order lowers it. All this is at 0 K, for perfectly ordered crystals, without zero-point energy, spin–orbit coupling or a Hubbard U."}, "structure": {"cell": {"a": 15.807, "b": 13.809, "c": 19.452}, "sites": [["Cs", "8f", 0, 0.0863, 0.094], ["Lu", "8c", 0.25, 0.25, 0], ["Lu", "8d", 0.375, 0, 0], ["Lu", "8f", 0, 0.0945, 0.675], ["Lu", "16g", 0.1266, 0.1741, 0.3284], ["Lu", "16g", 0.2458, 0.0817, 0.8404], ["Se", "8e", 0.25, 0.2597, 0.25], ["Se", "8f", 0, 0.0763, 0.4111], ["Se", "8f", 0, 0.2382, 0.2463], ["Se", "16g", 0.1243, 0.1639, 0.582], ["Se", "16g", 0.1261, 0.1702, 0.9174], ["Se", "16g", 0.1286, 0.0012, 0.7469], ["Se", "16g", 0.2471, 0.0858, 0.4171]], "relaxed_in": "r²SCAN+rVV10", "starting_structure": "a measured one from the Crystallography Open Database", "before_relaxation": {"space_group": "Cmce", "cell": {"a": 15.849, "b": 13.858, "c": 19.509}, "sites": [["Cs", "8f", 0, 0.0869, 0.0931], ["Lu", "8c", 0.25, 0.25, 0], ["Lu", "8d", 0.3752, 0, 0], ["Lu", "8f", 0, 0.0953, 0.6754], ["Lu", "16g", 0.1266, 0.1742, 0.3281], ["Lu", "16g", 0.2456, 0.0816, 0.8405], ["Se", "8e", 0.25, 0.2606, 0.25], ["Se", "8f", 0, 0.0756, 0.4104], ["Se", "8f", 0, 0.237, 0.2459], ["Se", "16g", 0.1244, 0.1634, 0.5818], ["Se", "16g", 0.1264, 0.1703, 0.9175], ["Se", "16g", 0.1288, 0.0015, 0.7468], ["Se", "16g", 0.2468, 0.0861, 0.417]]}}, "values": {"volume_Å3_per_atom": 27.93, "density_g_per_cm3": 6.97, "formation_energy_eV_per_atom": -2.085, "cohesive_energy_eV_per_atom": 5.38, "band_gap_eV": 1.77, "least_direct_gap_eV": 1.89, "magnetic_order": "none"}, "measured": ["Measured at an unlisted temperature: a = 15.849 Å, b = 13.858 Å and c = 19.509 Å (Lin et al., Inorganic Chemistry, 2012; COD 4328907). The relaxed volume is 0.9% smaller. In the measured cell, the relaxed fractional coordinates put every atom within 0.02 Å of its measured place."], "notes_on_the_results": {"notes": ["Relaxed CsLu₇Se₁₁: space group Cmce, 76 atoms in the primitive cell, 27.93 Å³ per atom, 6.97 g/cm³", "Neighbours: Cs has 11 Se at 3.63 to 4.14 Å. Lu1, Lu2, Lu3 and Lu4 have 6 Se at 2.69 to 2.90 Å [LuSe₆ octahedron, angles 84 to 98°]. Lu5 has 6 Se at 2.71 to 2.84 Å and 1 Lu at 3.52 Å [LuSe₆ octahedron, angles 85 to 96°]. Se1 has 4 Lu (2 at 2.74 and 2 at 2.81 Å). Se2 has 5 Lu (2 at 2.83, 1 at 2.89 and 2 at 2.90 Å). Se3 has 3 Lu (1 at 2.69 and 2 at 2.71 Å) and 1 Cs at 3.63 Å. Se4 and Se6 have 4 Lu at 2.77 to 2.84 Å and 1 Cs at 3.89 to 3.98 Å. Se5 has 3 Lu (1 at 2.71 and 2 at 2.76 Å) and 2 Cs at 4.07 and 4.14 Å. Se7 has 4 Lu (1 at 2.76, 2 at 2.78 and 1 at 2.85 Å) and 1 Cs at 4.00 Å.", "Formation energy: −2.085 eV per atom, from bcc Cs (space group Im-3m), hcp Lu (space group P6_3/mmc, ferromagnetic in r²SCAN+rVV10, unlike the real metal; the moments lower it by about 25 meV per atom) and trigonal Se (space group P3_121).", "Magnetism: no moments survive from a start with parallel spins.", "Band gap (r²SCAN+rVV10): 1.77 eV, indirect, from Γ to the zone-boundary point k = (1, 0, 0). The least direct gap is 1.89 eV, at the zone-boundary point k = (1, 0, 0). Here k is in the reciprocal axes of the conventional cell."]}, "run_times": {"this_calculation": ["The learned potential PET-MAD, first guess at the structure, which DFT may not use (76 atoms): 16 s on 4 vCPUs (AMD EPYC).", "r²SCAN+rVV10 single point, 2 runs (76 atoms): 58 s (18 k-points) and 3.1 min (8 k-points, spin-polarised) on 16 vCPUs.", "r²SCAN+rVV10 relaxation (76 atoms, 8 k-points, 6 steps): 68 s on 16 vCPUs (AMD EPYC).", "r²SCAN+rVV10 single point with band energies, 2 runs (76 atoms, 8 k-points): 2.4 min (bands at 8 k-points) and 3.2 min (bands at 12 k-points) on 16 vCPUs (Intel Xeon).", "Together these used 2.9 vCPU-hours."]}}